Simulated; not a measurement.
{"formula": "C12H8Cl2FeN4", "space_group": "P2_1/c", "property": "electric field gradients and quadrupole couplings", "method": {"name": "r²SCAN+rVV10", "program": "dft", "known_error": "In our tests on 74 crystals, none a known magnet or with a U, 83 quadrupole couplings lay typically 10% from the measured ones, but small ones can be far off, and in four salts with nearly degenerate d orbitals Fe's Mössbauer splittings were mostly 1.6 to 3 times too large."}, "notes": ["The gradients are for atoms at rest. Vzz is the tensor's principal value of largest size. A coupling is the size of eQVzz/h, for the isotope's tabulated quadrupole moment Q (Stone, IAEA, INDC(NDS)-0833, 2021). A site's number counts its element's sites in the structure's order.", "The gradients are those of the magnetic state, whose order, uneven filling of the orbitals or slight distortion can give a site a gradient or an asymmetry that the structure's symmetry forbids. Where it makes a site's atoms differ, the largest is given. An NQR line leaves out the hyperfine field of that order, which would split it.", "Our tests had no ²H, and no ¹⁴N in a molecule. Where water or a CH₃, NH₃ or NH₄ group turns, a measured coupling is an average, and can be far smaller.", "The remaining notes are on the crystal's structure and ground state.", "Without a U, the gap in r²SCAN+rVV10 of a compound with moments on an open d shell can be several times too narrow.", "r²SCAN+rVV10 can choose the wrong magnetic order, or give one to a crystal that really has none."], "caution": "Some of these results are doubtful; see the notes after them.", "values": {"sites": {"Fe": {"Vzz_1e21_V_per_m2": 20.0, "asymmetry": 0.39}, "C1": {"Vzz_1e21_V_per_m2": 4.06, "asymmetry": 0.3}, "C2": {"Vzz_1e21_V_per_m2": 2.94, "asymmetry": 0.7}, "C3": {"Vzz_1e21_V_per_m2": -1.99, "asymmetry": 0.21}, "C4": {"Vzz_1e21_V_per_m2": 2.98, "asymmetry": 0.03}, "C5": {"Vzz_1e21_V_per_m2": 3.48, "asymmetry": 0.87}, "C6": {"Vzz_1e21_V_per_m2": -3.49, "asymmetry": 0.06}, "N1": {"Vzz_1e21_V_per_m2": -6.96, "asymmetry": 0.18, "isotope": "14N", "quadrupole_coupling_size_MHz": 3.44, "highest_NQR_line_MHz": 2.73}, "N2": {"Vzz_1e21_V_per_m2": -8.27, "asymmetry": 0.11, "isotope": "14N", "quadrupole_coupling_size_MHz": 4.09, "highest_NQR_line_MHz": 3.18}, "H1": {"Vzz_1e21_V_per_m2": 2.76, "asymmetry": 0.05, "isotope": "2H", "quadrupole_coupling_size_MHz": 0.191, "highest_NQR_line_MHz": 0.146}, "H2": {"Vzz_1e21_V_per_m2": 2.79, "asymmetry": 0.09, "isotope": "2H", "quadrupole_coupling_size_MHz": 0.193, "highest_NQR_line_MHz": 0.149}, "H3": {"Vzz_1e21_V_per_m2": 2.88, "asymmetry": 0.04, "isotope": "2H", "quadrupole_coupling_size_MHz": 0.199, "highest_NQR_line_MHz": 0.152}, "H4": {"Vzz_1e21_V_per_m2": 2.7, "asymmetry": 0.08, "isotope": "2H", "quadrupole_coupling_size_MHz": 0.187, "highest_NQR_line_MHz": 0.144}, "Cl": {"Vzz_1e21_V_per_m2": -7.22, "asymmetry": 0.4, "Vzz_axis": "at 89° to its shortest bond (to Fe)", "isotope": "35Cl", "quadrupole_coupling_size_MHz": 14.3, "highest_NQR_line_MHz": 7.31}}}, "structure": {"cell": {"a": 3.539, "b": 13.544, "c": 13.088, "beta": 101.47}, "sites": [["Fe", "2a", 0, 0, 0], ["C", "4e", 0.0255, 0.161, 0.3641], ["C", "4e", 0.0917, 0.2225, 0.0061], ["C", "4e", 0.1283, 0.1814, 0.4709], ["C", "4e", 0.1086, 0.7391, 0.2014], ["C", "4e", 0.1289, 0.6669, 0.6611], ["C", "4e", 0.2807, 0.1085, 0.5459], ["N", "4e", 0.0291, 0.6476, 0.5583], ["N", "4e", 0.4154, 0.0525, 0.6095], ["H", "4e", 0.0504, 0.0871, 0.3348], ["H", "4e", 0.17, 0.2048, 0.0883], ["H", "4e", 0.1983, 0.7268, 0.2844], ["H", "4e", 0.2274, 0.6046, 0.7112], ["Cl", "4e", 0.3976, 0.5428, 0.3737]], "relaxed_in": "r²SCAN+rVV10", "starting_structure": "a measured one from the Crystallography Open Database"}, "ground_state": {"method": "r²SCAN+rVV10", "program": "dft", "energy_above_hull_meV_per_atom": 283, "magnetic_order": "antiferromagnetic"}, "notes_on_the_results": {"notes": ["By Löwdin's projections, Cl's p orbital along the axis of Vzz holds 1.94 electrons, and the two across it 1.85 each on average. These counts move charge from anions to cations, so they compare only between sites with like neighbours, and to about 0.03 electron. In our tests an imbalance of under 0.2 electron followed the gradient poorly.", "Where the asymmetry is near 1, Vzz's sign and axis say little.", "The remaining notes are on the crystal's structure and ground state.", "Its volume ends 6% smaller than in the measured structure from which it began. The calculation leaves out thermal and zero-point expansion.", "An atom of Fe has a shortest bond of 2.14 Å, against 2.28 in the starting structure."]}, "run_times": {"this_property": ["r²SCAN+rVV10 single point with electric field gradients (108 atoms, 45 k-points, spin-polarised): 5.1 min on 16 vCPUs (AMD EPYC).", "r²SCAN+rVV10 single point (108 atoms, 45 k-points, spin-polarised): 4.5 min on 16 vCPUs (AMD EPYC).", "Together these used 2.6 vCPU-hours."]}}